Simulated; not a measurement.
{"formula": "K2SnP2", "space_group": "Ibam", "property": "band gap", "method": {"name": "HSE06, without phonons or spin–orbit coupling, but for the values that name the coupling", "program": "dft", "known_error": "In our tests on 150 semiconductors to which it gave 1 to 4 eV, HSE06 missed the measured gap by 0.3 eV on average, and was up to about 1 eV too narrow in ionic ones."}, "notes": ["HSE06's band edges were sought on its k-mesh, at points where the ground state's bands lie at or near their edges, and where its own levels pointed to a narrower gap. So a place that symmetry doesn't fix is usually taken from those bands, and is only rough.", "The change that spin–orbit coupling makes to the gap is from HSE06 made self-consistent with it.", "Coordinates of k are in the reciprocal axes of the conventional cell."], "values": {"band_gap_eV": 2.16, "gap_type": "indirect", "valence_top_at": "zone-boundary point k = (0, 1, 0)", "conduction_bottom_at": "near k = (0, 1, 0.28)", "least_direct_gap_eV": 2.3, "least_direct_gap_at": "zone-boundary point k = (0, 1, 0)", "band_gap_with_spin_orbit_eV": 2.16, "least_direct_gap_with_spin_orbit_eV": 2.3}, "structure": {"cell": {"a": 7.075, "b": 13.072, "c": 6.672}, "sites": [["K", "8j", 0.1538, 0.3537, 0], ["Sn", "4a", 0, 0, 0.25], ["P", "8j", 0.1885, 0.1044, 0]], "relaxed_in": "r²SCAN+rVV10", "starting_structure": "a calculated one, made by putting other elements into a structure from the Materials Project or the Crystallography Open Database and relaxing it with the learned potential PET-OMat"}, "ground_state": {"method": "r²SCAN+rVV10", "program": "dft", "energy_above_hull_meV_per_atom": 37, "band_gap_eV": 1.61, "band_gap_with_spin_orbit_eV": 1.61, "magnetic_order": "none"}, "notes_on_the_results": {"notes": ["At their nearest, the two edges' k-points lie 0.27 Å⁻¹ apart."]}, "run_times": {"this_property": ["HSE06 single point with band energies, 2 runs (10 atoms): 13 s (32 k-points, bands at 4 k-points) and 15 s (16 k-points, bands at 1 k-point) on 16 vCPUs (Intel Xeon).", "HSE06+SOC single point with band energies (10 atoms, 16 k-points, bands at 1 k-point): 60 s on 16 vCPUs (Intel Xeon).", "Together these used 23 vCPU-minutes."]}}